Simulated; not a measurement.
{"formula": "Al2O3", "space_group": "R-3c", "property": "the electronic and static permittivities, Born charges and optical vibrations at Γ", "method": {"name": "the dielectric response, starting from the crystal as relaxed in r²SCAN+D4", "program": "our DFT code", "run_in": "r²SCAN+D4", "as_run": ["Our DFT code calculated the response to a field by perturbation theory in r²SCAN, and the vibrations at Γ from displacements in r²SCAN+D4, for the relaxed crystal."], "by_quantity": ["birefringence: r²SCAN, of the electrons alone, at long wavelengths; in size", "electronic permittivity: r²SCAN", "refractive index: r²SCAN, of the electrons alone, at long wavelengths"], "in_general": "Perturbation theory gives the electronic permittivity and, except in most magnets, the Born charges. Where it can't take the ground state's functional, another stands in. Harmonic vibrations give the ions' part. Against measurements, r²SCAN's electronic permittivity was typically 5% off (HSE06's 2%), at worst 31% high or 66% low, and the top frequency 3%. Across 120 crystals, r²SCAN's static permittivity was typically 4% off below 20, and 21% above. Our DFT code gives the electrons' response and force constants. A repeat uses VASP. Our own scripts take slopes where runs give only forces or Berry phases, impose symmetry and sum rules, find the modes, and apply Gonze and Lee's formulas."}, "notes": ["Our DFT code calculated the response to a field by perturbation theory in r²SCAN, and the vibrations at Γ from displacements in r²SCAN+D4, for the relaxed crystal."], "values": {"electronic_permittivity": "3.05 (in r²SCAN)", "static_permittivity": 9.8, "refractive_index": "1.747 (in r²SCAN)", "birefringence": "0.009 (in r²SCAN)", "lowest_optical_vibration_at_Γ_in_cm⁻¹": 310, "highest_vibration_at_Γ_without_the_longitudinal_shift_in_cm⁻¹": 765, "highest_vibration_at_Γ_with_the_longitudinal_shift_in_cm⁻¹": 912}, "structure": {"cell": {"a": 4.748, "c": 12.963}, "sites": [["Al", "12c", 0, 0, 0.1481], ["O", "18e", 0.3064, 0, 0.25]], "relaxed_in": "r²SCAN+D4", "starting_structure": "a measured one from the Crystallography Open Database"}, "notes_on_the_results": {"notes": ["Electronic permittivity ε∞, with the ions held: 3.06 in the plane of a and b and 3.03 along c, with a mean of 3.05. Well below the gap and above the vibrations, the mean gives a refractive index of 1.747, and the birefringence is 0.009, with the lower index for a field along c.", "Born charges in e, as means over directions: Al +2.97, O −1.98 (principal values −2.23, −2.08 and −1.62).", "Static permittivity, with the ions free and the cell held: 9.14 in the plane of a and b and 11.1 along c, with a mean of 9.79. Of the 6.74 that the ions add to the mean, 2.11 comes from the vibration at 402 cm⁻¹ (kinetic energy 65% O and 35% Al), 2.00 from that at 577 cm⁻¹ (73% O and 27% Al) and 1.76 from that at 444 cm⁻¹ (59% O and 41% Al). The lowest vibration that adds 0.1 or more is at 389 cm⁻¹ (73% Al and 27% O), and adds 0.17. The polar vibrations' mean frequency, weighted by what each adds and taken over inverse squares, is 466 cm⁻¹.", "Optical vibrations at Γ, without the longitudinal shift, run from 310 to 765 cm⁻¹, and number 27. The lowest one's kinetic energy is 97% Al, and the highest one's 98% O. With the field that a long polar wave brings, the highest frequency in any direction is 912 cm⁻¹, and that vibration's kinetic energy is 54% O and 46% Al."]}, "run_times": {"this_calculation": ["Our DFT code, r²SCAN+D4 finite-difference Γ-point phonons with their ground state (10 atoms, 100 k-points): 39 s on 16 vCPUs (Intel Xeon).", "Our DFT code, r²SCAN DFPT permittivity and Born charges with their ground state (10 atoms, 100 k-points): 49 s on 4 vCPUs (Intel Xeon).", "Together these used 14 vCPU-minutes."]}}